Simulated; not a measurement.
{"formula": "Y5ScAl6", "space_group": "Immm", "property": "electric field gradients and quadrupole couplings", "method": {"name": "r²SCAN", "program": "dft", "known_error": "In our tests on 74 crystals, 83 quadrupole couplings of various elements lay typically 10% from the measured ones, and within 25% four times in five, though small ones can be far off."}, "notes": ["The gradients are for atoms at rest. Vzz is the tensor's principal value of largest size. A coupling is the size of eQVzz/h, for the isotope's tabulated quadrupole moment Q (Stone, IAEA, INDC(NDS)-0833, 2021). A site's number counts its element's sites in the structure's order."], "caution": "Some of these results are doubtful; see the notes after them.", "values": {"sites": {"Y1": {"Vzz_1e21_V_per_m2": 1.88, "asymmetry": 0.83}, "Y2": {"Vzz_1e21_V_per_m2": 0.68, "asymmetry": 0.8}, "Y3": {"Vzz_1e21_V_per_m2": 0.5, "asymmetry": 0.88}, "Sc": {"Vzz_1e21_V_per_m2": -0.43, "asymmetry": 0.1, "isotope": "45Sc", "quadrupole_coupling_size_MHz": 2.26, "highest_NQR_line_MHz": 0.485}, "Al1": {"Vzz_1e21_V_per_m2": -0.2, "asymmetry": 0.96, "Vzz_axis": "along b (towards a neighbouring Al)", "isotope": "27Al", "quadrupole_coupling_size_MHz": 0.697, "highest_NQR_line_MHz": 0.186}, "Al2": {"Vzz_1e21_V_per_m2": -0.05, "asymmetry": 0.99, "isotope": "27Al", "quadrupole_coupling_size_MHz": 0.179, "highest_NQR_line_MHz": 0.047}}}, "structure": {"cell": {"a": 5.06, "b": 7.077, "c": 15.17}, "sites": [["Y", "2a", 0, 0, 0], ["Y", "4i", 0, 0, 0.3262], ["Y", "4j", 0.5, 0, 0.1628], ["Sc", "2d", 0.5, 0, 0.5], ["Al", "4h", 0, 0.2259, 0.5], ["Al", "8l", 0, 0.2624, 0.1613]], "relaxed_in": "r²SCAN", "starting_structure": "a calculated one from the Alexandria database"}, "ground_state": {"method": "r²SCAN", "program": "dft", "energy_above_hull_meV_per_atom": 49, "magnetic_order": "none"}, "notes_on_the_results": {"notes": ["At Al1, a coarser mesh of k-points changes the gradient by 10%.", "At Al2, a coarser mesh of k-points changes the gradient by 33%.", "By Löwdin's projections, Al1's p orbital along the axis of Vzz holds 0.78 electrons, and the two across it 0.78 each on average; Al2's p orbital along the axis of Vzz holds 0.78 electrons, and the two across it 0.78 each on average. These counts move charge from anions to cations, so they compare only between sites with like neighbours, and to about 0.03 electron. In our tests an imbalance of under 0.2 electron followed the gradient poorly.", "At Y1, Y2, Y3 and Sc, a coarser mesh of k-points may change the gradient by up to a quarter, or by 0.04 × 10²¹ V/m² where it is small.", "Where the asymmetry is near 1, Vzz's sign and axis say little."]}, "run_times": {"this_property": ["r²SCAN single point with electric field gradients (12 atoms, 648 k-points): 10 s on 16 vCPUs (AMD EPYC).", "r²SCAN single point with electric field gradients (12 atoms, 320 k-points): 19 s on 4 vCPUs (AMD EPYC).", "r²SCAN single point (12 atoms, 320 k-points): 27 s on 4 vCPUs (AMD EPYC).", "Together these used 5.7 vCPU-minutes."]}}